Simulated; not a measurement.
{"formula": "Zr4MnNi", "space_group": "I422", "property": "plasma frequency and Fermi velocity", "method": {"name": "r²SCAN", "program": "The DFT code and BoltzTraP2 26.3.1", "known_error": "In our tests on 28 metals, its plasma frequencies missed the measured ones by 13% in the median and were mostly too high, most of all in the magnets Fe and FeSn, at 1.7 and 2.6 times the measured."}, "notes": ["BoltzTraP2 interpolated the bands from 1040 irreducible k-points. The sums over the Fermi surface are at 300 K, without spin–orbit coupling, averaged over magnetic domains. The plasma frequency is Drude's, unscreened. All electrons are taken to have one mean free path λ, which isn't calculated. Correlations that make electrons heavier are left out.", "These are the figures of the magnetic order that is given, and can change much with that order.", "The remaining notes are on the crystal's structure and ground state.", "r²SCAN can give a metal moments that are too large, or that the real one lacks, and can choose the wrong order."], "caution": "The crystal's structure or ground state is in some doubt; see the notes after the results.", "values": {"plasma_frequency_eV": 2.11, "rms_fermi_velocity_1e5_m_per_s": 1.62, "resistivity_times_mean_free_path_1e-16_ohm_m2": 19.6, "lowest_plasma_frequency_eV": 1.93, "highest_plasma_frequency_eV": 2.19, "resistivity_times_mean_free_path_along_best_axis_1e-16_ohm_m2": 18.3, "resistivity_times_mean_free_path_along_worst_axis_1e-16_ohm_m2": 22.8}, "structure": {"cell": {"a": 6.61, "c": 5.274}, "sites": [["Zr", "8j", 0.3371, 0.8371, 0.25], ["Mn", "2a", 0, 0, 0], ["Ni", "2b", 0, 0, 0.5]], "relaxed_in": "r²SCAN", "starting_structure": "a calculated one from the Alexandria database"}, "ground_state": {"method": "r²SCAN", "program": "dft", "energy_above_hull_meV_per_atom": 52, "magnetic_order": "antiferromagnetic"}, "notes_on_the_results": {"notes": ["The plasma frequency is 2.19 eV in the ab plane and 1.93 along c, with a root mean square of 2.11. On their own k-mesh, these sums have 1.24 states per eV and atom at the Fermi level.", "The resistivity times λ is 18.3 × 10⁻¹⁶ Ω m² in the ab plane and 22.8 along c, with a harmonic mean of 19.6.", "The remaining notes are on the crystal's structure and ground state.", "In its magnetic order, a distortion strains the crystal by up to 1.8% and shifts atoms by up to 0.03 Å, which is averaged out in the structure that is given."]}, "run_times": {"this_property": ["r²SCAN single point with band energies, 8 runs (12 atoms, 384 k-points, spin-polarised): from 43 s (bands at 65 k-points) to 1.8 min (bands at 410 k-points) on 16 vCPUs (AMD EPYC), summing to 11 min.", "BoltzTraP2, band interpolation and Boltzmann transport, 4 runs (12 atoms): from 5 s (20 bands, 65 irreducible k-points) to 13 s (20 bands, 1,040 irreducible k-points) on 4 vCPUs (AMD EPYC), summing to 30 s.", "Together these used 3.0 vCPU-hours."]}}